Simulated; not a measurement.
{"formula": "Mg2CuSn", "space_group": "P2_1/m", "property": "electric field gradients and quadrupole couplings", "method": {"name": "r²SCAN", "program": "dft", "known_error": "In our tests on 74 crystals, 83 quadrupole couplings of various elements lay typically 10% from the measured ones, and within 25% four times in five, though small ones can be far off."}, "notes": ["The gradients are for atoms at rest. Vzz is the tensor's principal value of largest size. A coupling is the size of eQVzz/h, for the isotope's tabulated quadrupole moment Q (Stone, IAEA, INDC(NDS)-0833, 2021). A site's number counts its element's sites in the structure's order.", "Spin–orbit coupling is left out, which can move the gradients at and beside Sn. In our tests it moved some heavy elements' by next to nothing, and Bi's in Bi₂Se₃ by over half."], "caution": "Some of these results are doubtful; see the notes after them.", "structure": {"cell": {"a": 5.611, "b": 4.368, "c": 6.906, "beta": 112.46}, "sites": [["Mg", "2e", 0.1335, 0.25, 0.4208], ["Mg", "2e", 0.248, 0.25, 0.911], ["Cu", "2e", 0.6178, 0.25, 0.3239], ["Sn", "2e", 0.6791, 0.25, 0.7691]], "relaxed_in": "r²SCAN", "starting_structure": "a calculated one from the Alexandria database"}, "values": {"sites": {"Mg1": {"Vzz_1e21_V_per_m2": 1.04, "asymmetry": 0.67, "isotope": "25Mg", "quadrupole_coupling_size_MHz": 5.0, "highest_NQR_line_MHz": 1.4}, "Mg2": {"Vzz_1e21_V_per_m2": -0.11, "asymmetry": 0.07, "isotope": "25Mg", "quadrupole_coupling_size_MHz": 0.521, "highest_NQR_line_MHz": 0.156}, "Cu": {"Vzz_1e21_V_per_m2": 1.93, "asymmetry": 0.11, "Vzz_axis": "along c (towards a neighbouring Sn)", "isotope": "63Cu", "quadrupole_coupling_size_MHz": 10.3, "highest_NQR_line_MHz": 5.15}, "Sn": {"Vzz_1e21_V_per_m2": 11.5, "asymmetry": 0.51}}}, "ground_state": {"method": "r²SCAN", "program": "dft", "energy_above_hull_meV_per_atom": 114, "magnetic_order": "none"}, "notes_on_the_results": {"notes": ["By Löwdin's projections, Cu's d orbitals hold 9.81 electrons, and dxy + dx²−y² − (dxz + dyz)/2 − dz² is −0.02, with z along the axis of Vzz. These counts move charge from anions to cations, so they compare only between sites with like neighbours, and to about 0.03 electron. A positive imbalance makes Vzz more positive, but uneven p orbitals, which aren't counted, often outweigh it.", "At Mg1, Mg2 and Sn, a coarser mesh of k-points may change the gradient by up to a quarter, or by 0.04 × 10²¹ V/m² where it is small."]}, "run_times": {"this_property": ["r²SCAN single point with electric field gradients, 2 runs (8 atoms): 13 s (1,188 k-points) and 30 s (2,592 k-points) on 16 vCPUs (AMD EPYC).", "r²SCAN single point (8 atoms, 560 k-points): 14 s on 16 vCPUs (AMD EPYC).", "Together these used 15 vCPU-minutes."]}}